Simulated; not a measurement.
{"formula": "Nb4C2PS", "space_group": "P-6m2", "property": "electric field gradients and quadrupole couplings", "method": {"name": "r²SCAN", "program": "dft", "known_error": "In our tests on 74 crystals, 83 quadrupole couplings of various elements lay typically 10% from the measured ones, and within 25% four times in five, though small ones can be far off."}, "notes": ["The gradients are for atoms at rest. Vzz is the tensor's principal value of largest size. A coupling is the size of eQVzz/h, for the isotope's tabulated quadrupole moment Q (Stone, IAEA, INDC(NDS)-0833, 2021). A site's number counts its element's sites in the structure's order."], "caution": "Some of these results are doubtful; see the notes after them.", "values": {"sites": {"Nb1": {"Vzz_1e21_V_per_m2": 2.97, "asymmetry": 0.0, "Vzz_axis": "along c", "isotope": "93Nb", "quadrupole_coupling_size_MHz": 23.0, "highest_NQR_line_MHz": 3.83}, "Nb2": {"Vzz_1e21_V_per_m2": -0.33, "asymmetry": 0.0, "Vzz_axis": "along c", "isotope": "93Nb", "quadrupole_coupling_size_MHz": 2.55, "highest_NQR_line_MHz": 0.424}, "C": {"Vzz_1e21_V_per_m2": 0.46, "asymmetry": 0.0}, "P": {"Vzz_1e21_V_per_m2": -1.07, "asymmetry": 0.0}, "S": {"Vzz_1e21_V_per_m2": 3.37, "asymmetry": 0.0, "isotope": "33S", "quadrupole_coupling_size_MHz": 5.66, "highest_NQR_line_MHz": 2.83}}}, "structure": {"cell": {"a": 3.319, "c": 11.522}, "sites": [["Nb", "2g", 0, 0, 0.3437], ["Nb", "2h", "1/3", "2/3", 0.15], ["C", "2i", "2/3", "1/3", 0.2504], ["P", "1a", 0, 0, 0], ["S", "1d", "1/3", "2/3", 0.5]], "relaxed_in": "r²SCAN", "starting_structure": "a calculated one from the Open Quantum Materials Database"}, "ground_state": {"method": "r²SCAN", "program": "dft", "energy_above_hull_meV_per_atom": 30, "magnetic_order": "none"}, "notes_on_the_results": {"notes": ["By Löwdin's projections, Nb1's d orbitals hold 4.12 electrons, and dxy + dx²−y² − (dxz + dyz)/2 − dz² is +0.12, with z along the axis of Vzz; Nb2's d orbitals hold 4.16 electrons, and dxy + dx²−y² − (dxz + dyz)/2 − dz² is +0.02, with z along the axis of Vzz. These counts move charge from anions to cations, so they compare only between sites with like neighbours, and to about 0.03 electron. A positive imbalance makes Vzz more positive, but uneven p orbitals, which aren't counted, often outweigh it.", "At C, P and S, a coarser mesh of k-points may change the gradient by up to a quarter, or by 0.04 × 10²¹ V/m² where it is small."]}, "run_times": {"this_property": ["r²SCAN single point with electric field gradients (8 atoms, 4,375 k-points): 11 s on 16 vCPUs (AMD EPYC).", "r²SCAN single point with electric field gradients (8 atoms, 2,166 k-points): 28 s on 4 vCPUs (AMD EPYC).", "r²SCAN single point (8 atoms, 1,125 k-points): 20 s on 4 vCPUs (AMD EPYC).", "Together these used 6.1 vCPU-minutes."]}}